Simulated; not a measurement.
{"material": "amorphous Ca₇₀Zr₂₀Mg₁₀", "nominal_atomic_percent": {"Ca": 70.0, "Mg": 10.0, "Zr": 20.0}, "how_its_cells_were_made": "The learned potential PET-MAD-S 1.6 cooled 6 melts of about 100 atoms (starting temperature 1700 to 2000 K) at 18 to 22 K/ps, with its pressure corrected to DFT's, to 45% of their starting temperature, and then to 300 K in a few ps. VASP, in r²SCAN at one k-point, without spin, then relaxed each glass's atoms and volume at 0 K. So fast a quench leaves more disorder than a real glass has, and the composition may really crystallise or unmix.", "caution": "Some of these results are doubtful; see the notes after them.", "cell": "Number 4 of 6. One cell's values scatter about the glass's.", "atoms_in_the_cell": {"Ca": 70, "Mg": 10, "Zr": 20}, "structure": {"method": "A learned potential's quench, relaxed in r²SCAN by VASP.", "cubic_cell_side_angstrom": 15.51, "positions_angstrom": {"Ca": [[11.18, 9.61, 3.07], [14.39, 11.25, 4.49], [10.07, 7.03, 0.5], [4.62, 2.38, 15.09], [11.59, 10.24, 14.81], [13.81, 6.58, 15.04], [7.06, 14.38, 3.91], [14.78, 5.53, 6.16], [4.98, 9.13, 5.61], [8.81, 3.77, 0.99], [13.67, 3.1, 12.03], [9.99, 13.1, 1.65], [2.94, 10.74, 12.45], [11.32, 13.01, 5.1], [5.04, 13.96, 13.49], [14.76, 0.68, 14.79], [13.71, 12.78, 0.94], [2.59, 6.94, 8.1], [1.12, 4.02, 14.58], [12.67, 8.85, 6.8], [12.23, 3.01, 0.56], [13.26, 9.06, 11.86], [9.21, 10.89, 7.96], [14.54, 7.92, 2.99], [1.69, 13.74, 14.76], [4.07, 4.61, 11.8], [6.47, 7.87, 9.1], [11.41, 14.85, 13.91], [10.06, 1.02, 3.68], [11.64, 5.76, 3.45], [1.41, 13.38, 2.89], [8.61, 8.69, 12.7], [15.16, 4.19, 2.71], [5.35, 4.34, 8.58], [13.96, 6.13, 9.68], [1.31, 3.46, 9.28], [9.11, 14.62, 7.48], [5.68, 2.11, 3.02], [8.02, 11.06, 4.35], [10.36, 7.6, 9.6], [15.41, 14.05, 6.45], [4.63, 0.73, 9.33], [9.44, 2.5, 12.84], [0.28, 10.01, 9.21], [7.91, 14.82, 11.06], [12.93, 12.53, 8.48], [6.4, 11.23, 10.87], [1.45, 7.22, 12.27], [13.71, 0.2, 3.2], [3.03, 3.53, 5.55], [10.94, 5.76, 12.85], [5.61, 5.79, 5.01], [6.8, 1.74, 6.49], [0.26, 9.99, 15.15], [9.04, 7.76, 5.85], [2.39, 13.28, 9.78], [14.44, 12.79, 12.29], [11.36, 0.52, 10.09], [8.54, 12.32, 13.88], [14.97, 0.24, 9.74], [10.72, 11.91, 11.18], [2.27, 1.1, 12.3], [2.34, 11.52, 6.35], [8.76, 4.24, 4.65], [15.49, 1.92, 5.95], [5.75, 12.71, 7.34], [1.87, 1.37, 2.11], [3.46, 15.24, 5.52], [7.73, 0.27, 0.12], [2.16, 9.73, 2.99]], "Mg": [[1.48, 6.83, 0.97], [6.2, 2.14, 12.06], [3.77, 10.04, 9.06], [6.93, 4.78, 13.89], [12.5, 0.29, 6.73], [4.5, 12.33, 3.69], [3.13, 4.53, 2.18], [2.18, 6.61, 4.33], [0.6, 8.72, 6.0], [4.39, 14.66, 1.45]], "Zr": [[3.4, 8.57, 14.84], [8.32, 9.94, 0.94], [3.65, 11.43, 0.59], [6.05, 5.14, 1.66], [6.78, 7.44, 15.31], [7.86, 5.22, 10.98], [13.13, 3.06, 8.12], [8.61, 5.14, 8.11], [5.23, 7.81, 12.55], [12.39, 3.04, 5.25], [11.34, 5.22, 7.03], [5.84, 10.2, 14.51], [8.07, 2.57, 9.56], [10.27, 2.5, 7.39], [10.68, 4.01, 9.88], [4.47, 7.48, 2.0], [6.47, 12.47, 0.87], [7.54, 7.54, 2.73], [5.77, 10.03, 2.2], [4.22, 5.85, 14.96]]}}, "density": {"method": "The volume that VASP's r²SCAN gave after the learned potential's quench.", "known_error": "Against 31 measured amorphous metals it was 3% high on average, and its root-mean-square error in a change was 9%.", "g_per_cm3": 2.17}, "resistivity": {"method": "Calculated by the Kubo–Greenwood formula, in r²SCAN without spin, by our plane-wave PAW DFT code, at 500 eV on a shifted 3×3×3 mesh. The formula's delta function is broadened to a half-width of 0.1 eV at 1/e of its height. The conductivity is averaged over the axes. The structure is VASP's relaxed one, with no thermal motion, so the temperature enters only by the Fermi function. Spin–orbit coupling, localisation beyond the cell, and a real sample's impurities, voids and surfaces are left out.", "known_error": "It narrowly missed our bar on 93 measured amorphous metals with under 40% of Mn, Fe and Co. It was about 10% low on average, and the root-mean-square error of the logarithm was 26% (32% among films), against 53% for one constant. By a split made afterwards, the 71 that are based on transition metals give 21% against 28%, with 83% of clearly different pairs in the right order, where our bar is 85%. All ten that measure over 300 µΩ cm came out at 0.4 to 0.7 of that. Only one of the 93 held nitrogen, and none was a boride or phosphide of an early transition metal.", "cautions": ["Some of these results are doubtful; see the notes after them."], "at_300_k_microohm_cm": 119.0, "at_other_broadenings_microohm_cm": {"0.05 eV": 120.0, "0.2 eV": 124.0, "0.4 eV": 152.0}, "notes_on_the_results": {"cautions": ["In this cell, the program found no broadening at which the conductivity is level at 300 K.", "Among the checked alloys that were calculated at 100 to 200 µΩ cm, one constant did as well as this method (22%), so a small difference from another such alloy may not be real."]}}, "density_of_states": {"method": "Our sums over the same levels, in r²SCAN without spin, by our plane-wave PAW DFT code, each broadened by exp(−x²/s²) with s = 0.15 eV, and counting both spins.", "known_error": "It wasn't checked against measurements. A measured Sommerfeld coefficient is larger than the bare one, by the electrons' coupling to vibrations and spins.", "at_the_fermi_level_per_ev_and_atom": 1.2}, "notes_on_the_results": {"caution": ["Some or all of this alloy's cells have partly unmixed, into domains about as wide as a cell. So the values can depend on the cell's size, and needn't be a uniform glass's."]}, "run_times": ["r²SCAN ground state and Kubo–Greenwood sums in our DFT code (100 atoms): 661 s on 16 vCPUs (AMD EPYC)."]}